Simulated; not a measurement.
{"formula": "SrTm2O4", "space_group": "Pnma", "property": "surface energy and band edges", "of": {"face": "(1 0 1)", "termination": "Tm, with SrO at 0.52 Å beneath it as cut"}, "method": {"name": "r²SCAN on a slab", "program": "our DFT code"}, "notes": ["The cut breaks 15.5 Tm–O (2.23 to 2.30 Å) and 11.6 Sr–O (2.71 to 2.74 Å) bonds per nm², for the two new faces together.", "The slab is bare and stoichiometric. A learned potential (PET-OMat) chose its cut and starting positions, from which r²SCAN relaxed it.", "The remaining notes are on the crystal's structure and ground state.", "Tm is calculated as trivalent, with its 4f electrons held in the core, so their moment and levels are left out. Its PAW file is pslibrary's, regenerated with an added f projector that was set by agreement with VASP.", "Tm's empty 4f level may really lie below the conduction band, and narrow the gap.", "The gap in r²SCAN is usually too narrow, unless a real 4f level lies inside it."], "caution": "Some of these results are doubtful; see the notes after them.", "values": {"surface_energy_J_per_m2": null, "ionisation_energy_eV": null, "electron_affinity_eV": null}, "structure": {"cell": {"a": 9.966, "b": 3.344, "c": 11.744}, "sites": [["Sr", "4c", 0.2467, 0.25, 0.1504], ["Tm", "4c", 0.0745, 0.25, 0.388], ["Tm", "4c", 0.0781, 0.25, 0.8907], ["O", "4c", 0.0747, 0.25, 0.5764], ["O", "4c", 0.2898, 0.25, 0.8296], ["O", "4c", 0.3773, 0.25, 0.5201], ["O", "4c", 0.4827, 0.25, 0.2834]], "relaxed_in": "r²SCAN", "starting_structure": "a measured one from the Crystallography Open Database", "slab": {"atoms": 56, "thickness_A": 15.2, "surface_cell": {"a": 3.34, "b": 15.4, "gamma": 90.0}}}, "ground_state": {"method": "r²SCAN", "program": "our DFT code", "energy_above_hull_meV_per_atom": 0, "magnetic_order_without_4f_moments": "none"}, "notes_on_the_results": {"notes": ["More than 3.5 Å below the face, neighbouring atoms move 0.9 Å against each other as the slab relaxes, so it may no longer be a piece of this crystal. So its figures are unreliable, and none is given as a value."], "on_the_method": {"known_error": "None applies, since it gives no value."}}, "run_times": {"this_property": ["The learned potential PET-OMat, first guess at the structure, which DFT may not use (28 atoms): 8 s on 4 vCPUs (Intel Xeon).", "The learned potential PET-OMat, screening and relaxations of candidate slabs, 4 runs: from 2.2 min (at most 128 atoms, 1 face) to 11 min (at most 128 atoms, 13 faces) on 16 vCPUs (AMD EPYC), summing to 20 min.", "Our DFT code, r²SCAN relaxation in a fixed cell, 7 runs (cell with vacuum): from 26 s (28 atoms, 10 k-points, 6 steps) to 5.8 min (168 atoms, 6 k-points, 6 steps) on 16 vCPUs, summing to 17 min.", "Our DFT code, r²SCAN single point, 6 runs: from 20 s (28 atoms, 36 k-points) to 43 s (56 atoms, 8 k-points, cell with vacuum) on 4 vCPUs (AMD EPYC), summing to 2.8 min.", "Our DFT code, r²SCAN single point, 11 runs: from 15 s (56 atoms, 18 k-points) to 6.5 min (84 atoms, 68 k-points, cell with vacuum) on 16 vCPUs, summing to 14 min.", "Our DFT code, r²SCAN single point with band energies, 3 runs (cell with vacuum): from 46 s (56 atoms, 18 k-points, bands at 23 k-points) to 5.5 min (168 atoms, 6 k-points, bands at 14 k-points) on 16 vCPUs (AMD EPYC), summing to 8.5 min.", "Our DFT code, r²SCAN single point with band energies, 2 runs (28 atoms, bands at 1 k-point): 14 s (12 k-points) and 15 s (24 k-points) on 4 vCPUs.", "Our DFT code, HSE06 single point, 3 runs: from 76 s (28 atoms, 12 k-points) to 39 min (56 atoms, 8 k-points, cell with vacuum) on 16 vCPUs, summing to 43 min.", "Our DFT code, HSE06 single point (112 atoms, 4 k-points, cell with vacuum): 64 min on 32 vCPUs (AMD EPYC).", "Together these used 62 vCPU-hours.", "These runs were for 5 cuts of its faces together."]}}